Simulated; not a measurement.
{"formula": "BiInTe2", "space_group": "R3m", "property": "point defect", "of": {"defect": "Bi on In's site"}, "method": {"name": "r²SCAN+rVV10 supercell at one k-point, searched from several starting structures in PBEsol, corrected for its size, and set against HSE06's band edges", "program": "VASP 6.6.1, with our DFT code for the band edges and the permittivity, and pydefect 0.10.1 for the correction", "known_error": "This sort of defect wasn't checked systematically, but donors' levels deeper than 0.1 eV were 0.4 eV from measured ones on average, and anion vacancies' 0.6 eV; formation energies were 0.5 eV off for Schottky and Frenkel pairs, nearly all in halides, and a like calculation of neutral oxygen vacancies was 0.8 eV off; those tests had no host whose gap r²SCAN closes."}, "notes": ["Charges from +2 to 0 were calculated, in a supercell of 48 atoms whose images lie 12.3 Å apart. There, at one mean-value k-point, away from Γ, VASP relaxed eleven defect structures with PBEsol, and then, with r²SCAN+rVV10, the best at each charge that the defect held. A relaxation stops, often at its first step in the second functional, once it is predicted to gain under 4 meV more in the first or 8 meV in the second, and that gain is counted. One that runs out of steps may have up to 50 meV left. The size correction (after Kumagai and Oba) uses a static permittivity of 74 to 154 by axis, from our DFT code's perturbation theory with r²SCAN. That functional gives this crystal next to no gap, so the permittivity is a rough one, from a coarse k-mesh that avoids the points of high symmetry.", "Only the nearest neighbours are listed, so longer bonds may be left out."], "caution": "Some of these results are doubtful; see the notes after them.", "values": {"host_band_gap_eV": 0.15, "stable_charges": [0], "further_charges_may_be_stable": true, "transition_levels": [], "formation_energy_with_fermi_level_at_valence_band_top_eV": {"0": -0.04}, "formation_energy_with_fermi_level_in_mid_gap_eV": -0.04, "growth_for_these_energies": {"favours_the_defect": "most", "chemical_potentials_from_elements_at_0_K_eV": {"Bi": -0.04, "In": -0.46}, "in_equilibrium_with": ["the phases into which the crystal would decompose, in its place", "solid Bi₂Te₃ from the Materials Project", "solid InTe (structure by analogy)", "solid BiInTe from OQMD"]}}, "structure": {"cell": {"a": 4.412, "c": 24.324}, "sites": [["Bi", "3a", 0, 0, 0], ["In", "3a", 0, 0, 0.1724], ["Te", "3a", 0, 0, 0.4075], ["Te", "3a", 0, 0, 0.5879]], "relaxed_in": "r²SCAN+rVV10", "starting_structure": "a calculated one from the Alexandria database"}, "ground_state": {"method": "r²SCAN+rVV10", "program": "our DFT code", "energy_above_hull_meV_per_atom": 90, "magnetic_order": "none"}, "notes_on_the_results": {"notes": ["The perfect crystal gains by a distortion that a defect or a carrier set off in another calculation, so it is probably unstable at 0 K, and these numbers are for the undistorted form.", "Aligned by the mean electrostatic potential, HSE06's valence-band top lies 0.08 eV below r²SCAN+rVV10's, and its conduction-band bottom 0.10 eV above r²SCAN+rVV10's, whose bands overlap by 0.03 eV with the supercell's settings. Since its bands meet or nearly do, r²SCAN+rVV10's edges needn't be the same states as HSE06's, so whatever rests on them is rough. Spin–orbit coupling is left out, and may narrow that gap by up to about 1 eV. Unless it is said below, a deep level stays put while those edges move, so its depth changes by that edge's shift.", "The defect is neutral at every Fermi level, with no level in the gap.", "At a charge of 0, it has 4 Te at 3.09 to 3.17 Å and 2 In at 3.47 to 3.52 Å, where In had 6 Te at 3.24 to 3.49 Å (of which 2 Te are now 4.08 to 4.18 Å away), and lies 0.9 Å off the site.", "These energies put the crystal 90 meV per atom above its competing phases of other formulas, so it is taken as level with them, which narrows the chemical potentials' range or fixes them.", "No run was made at a negative charge, since the search stops where PBEsol shows no level of the defect's own for more electrons, so such a state isn't ruled out.", "No growth is in equilibrium with so unstable a crystal. Its own atoms' chemical potentials are on average 0.09 eV higher than those that are used, and one element's may be many times that, which would shift the formation energies, but not the levels. When neutral it costs about nothing, so it mixes freely with the host.", "The remaining notes are on the crystal's structure and ground state.", "Another structure of this formula, one built by analogy with a form of TlBiTe₂, in space group R-3m, lies 45 meV per atom below the crystal.", "The ground state's bands, in r²SCAN+rVV10, touch or overlap only slightly, and that functional can close a real gap."]}, "run_times": {"this_property": ["Our DFT code, r²SCAN single point, 2 runs (4 atoms): 5 s (75 k-points) and 28 s (1,728 k-points) on 4 vCPUs (AMD EPYC).", "Our DFT code, r²SCAN single point with band energies, 3 runs (4 atoms): from 10 s (392 k-points, bands at 11 k-points) to 20 s (392 k-points, bands at 181 k-points) on 4 vCPUs, summing to 42 s.", "Our DFT code, r²SCAN single point with band energies (4 atoms, 392 k-points, bands at 612 k-points): 17 s on 16 vCPUs (AMD EPYC).", "Our DFT code, HSE06 single point with band energies, 3 runs (4 atoms, 108 k-points): from 23 s (bands at 3 k-points) to 55 s (bands at 6 k-points) on 16 vCPUs (Intel Xeon), summing to 1.9 min.", "Our DFT code, r²SCAN DFPT permittivity and Born charges with their ground state (4 atoms, 64 k-points): 2.5 min on 4 vCPUs (Intel Xeon).", "Our DFT code, r²SCAN DFPT Γ-point phonons with their ground state (4 atoms, 64 k-points): 5.5 min on 4 vCPUs (Intel Xeon).", "pydefect, finite-size charge corrections, 7 runs: 3 to 4 s each on 4 vCPUs (Intel Xeon), summing to 22 s.", "Its runs, timed or not, include those on the perfect crystal, and any on an element, but not those behind its hull of competing phases."]}}